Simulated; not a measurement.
{"material": "amorphous Si₉₃Mg₇ oxynitride with 82% N", "nominal_atomic_percent": {"Mg": 2.96, "N": 47.38, "O": 10.4, "Si": 39.26}, "how_its_cells_were_made": "The learned potential PET-MAD-S 1.6 cooled 6 melts of about 98 atoms (starting temperature 3600 to 4300 K) at 79 to 96 K/ps, with its pressure corrected to DFT's, to 45% of their starting temperature, and then to 300 K in a few ps. VASP, in r²SCAN+rVV10 without spin, then relaxed each glass's atoms and volume at 0 K. Springs kept the hot anions from pairing. So fast a quench leaves more disorder than a real glass has, and the composition may really crystallise or unmix.", "cell": "Number 5 of 6. One cell's values scatter about the glass's.", "atoms_in_the_cell": {"Mg": 3, "N": 46, "O": 10, "Si": 38}, "structure": {"method": "A learned potential's quench, last relaxed in r²SCAN+rVV10 by our DFT code.", "cubic_cell_side_angstrom": 10.361, "positions_angstrom": {"Mg": [[7.4, 3.89, 7.92], [5.76, 1.9, 9.36], [5.09, 2.51, 2.25]], "N": [[7.29, 1.11, 4.69], [5.48, 9.72, 3.26], [0.58, 9.4, 2.7], [9.48, 1.5, 1.26], [5.13, 4.24, 3.51], [3.65, 1.17, 3.49], [2.75, 4.02, 8.69], [2.34, 10.14, 5.04], [4.85, 0.02, 6.11], [8.54, 3.87, 0.31], [9.37, 6.29, 0.92], [2.73, 9.23, 7.57], [9.37, 9.25, 0.36], [6.69, 1.66, 1.41], [2.35, 1.21, 9.3], [3.16, 8.35, 2.38], [9.2, 4.97, 8.29], [7.12, 6.34, 9.61], [4.98, 0.15, 8.98], [0.93, 4.34, 0.48], [10.27, 0.1, 8.33], [5.52, 8.17, 7.84], [4.6, 7.94, 0.01], [7.92, 1.84, 9.13], [0.19, 2.75, 8.92], [1.54, 1.52, 6.97], [3.93, 0.19, 1.05], [3.75, 2.96, 0.66], [3.97, 2.6, 5.75], [6.81, 3.63, 5.9], [9.18, 2.14, 6.58], [10.14, 3.99, 2.72], [3.41, 5.57, 1.33], [1.25, 7.93, 5.17], [4.25, 8.04, 5.41], [4.55, 5.12, 6.36], [0.86, 2.24, 4.43], [0.98, 6.52, 2.83], [7.13, 8.82, 5.39], [1.64, 1.72, 1.72], [2.38, 3.78, 3.36], [9.9, 10.29, 5.16], [9.07, 6.91, 4.34], [7.76, 6.96, 6.95], [9.66, 7.66, 8.84], [8.25, 9.88, 2.82]], "O": [[6.45, 9.52, 0.78], [3.47, 6.08, 4.07], [5.52, 3.58, 8.42], [7.24, 5.18, 2.06], [4.46, 5.87, 8.92], [0.65, 5.12, 5.13], [7.85, 9.52, 8.11], [6.31, 6.33, 4.62], [5.42, 6.86, 2.35], [1.22, 7.75, 0.55]], "Si": [[1.51, 8.03, 2.15], [4.49, 6.39, 5.29], [4.1, 7.19, 1.45], [0.23, 1.45, 5.8], [5.14, 3.69, 5.42], [1.65, 0.17, 8.1], [6.12, 5.61, 3.08], [4.28, 4.54, 8.0], [6.74, 0.02, 2.13], [9.23, 9.32, 8.98], [7.73, 2.3, 5.66], [9.38, 1.66, 8.28], [3.87, 9.96, 2.64], [4.99, 9.64, 0.03], [7.04, 8.49, 7.19], [5.51, 7.06, 9.2], [8.07, 2.17, 0.5], [3.67, 1.04, 5.3], [2.9, 1.47, 0.52], [2.65, 8.67, 5.88], [0.85, 9.48, 4.43], [0.19, 5.4, 1.8], [7.78, 7.09, 5.25], [0.34, 6.62, 4.48], [2.21, 2.09, 3.28], [4.48, 9.62, 7.68], [8.28, 10.16, 4.52], [1.8, 2.58, 8.36], [9.6, 10.16, 1.79], [7.9, 5.46, 0.6], [10.0, 7.67, 0.15], [0.83, 3.91, 4.08], [5.45, 9.28, 4.93], [3.52, 4.89, 2.97], [2.82, 4.31, 0.16], [9.91, 4.15, 9.56], [8.53, 6.46, 8.38], [0.26, 2.75, 1.53]]}}, "density": {"method": "The volume that VASP's r²SCAN+rVV10 gave after the learned potential's quench.", "known_error": "It was 4% from the measured density (root mean square) in 45 oxide glasses and dense films.", "g_per_cm3": 2.9}, "thermal_conductivity": {"method": "Calculated by the harmonic theory of Allen and Feldman, in r²SCAN+rVV10 without spin, by our plane-wave PAW DFT code. That relaxed the cell's atoms again at its volume, to 0.003 eV/Å, and found its force constants by perturbation theory, at 500 eV and Γ. They were interpolated to 4×4×4 wavevectors, with the long-ranged forces of the Born charges. A mode's diffusivity sums its couplings to the others by the heat flux, and we gave that sum's delta function a Gaussian's standard deviation of 1.8 meV, which is four spacings of the lower half of the modes. The modes have Bose–Einstein statistics, and the structure is frozen at every temperature. Anharmonicity, the long free paths of sound waves, any electrons' heat and a film's interfaces are left out.", "known_error": "It usually reads low, and it failed its check on films. For about 55 bulk oxide glasses at room temperature, it gave a median 0.8 of the measured value, and 0.65 to 1.1 for eight in ten. About a quarter of those were measured as diffusivities, which we multiplied by our own heat capacities. For 19 oxide and nitride films the median was 0.8 too, but that range was 0.5 to 1.6, and it predicted the changes between one laboratory's films no better than assuming none. In–Zn and In–Ga–Zn oxides read 0.45 to 0.75, and no oxide of Hf or Zr could be checked. Other temperatures are nearly unchecked, and the cold values can be much lower still, as Si₃N₄'s was at 100 K.", "cautions": ["Some of these results are doubtful; see the notes after them."], "at_300_k_w_per_m_k": 1.26, "along_x_y_and_z_at_300_k_w_per_m_k": [1.19, 1.36, 1.23], "by_temperature_w_per_m_k": {"100 K": 0.46, "150 K": 0.744, "200 K": 0.966, "250 K": 1.13, "300 K": 1.26, "400 K": 1.43, "500 K": 1.53, "600 K": 1.6}, "notes_on_the_results": {"cautions": ["In this cell, halving or doubling the Gaussian changes the value at 100 K by 15%."]}}, "dielectric_response": {"method": "Perturbation theory in r²SCAN+rVV10 by our DFT code, on a shifted 2×2×2 mesh, with the ions' part from the harmonic modes at Γ. One soft mode can dominate that part in a cell.", "known_error": "These weren't themselves checked against measurements. In 356 oxide cells both constants were a median 2% above those of a method in VASP, whose static constant erred by about 25% against measured oxides. That one was 1.6 to 1.8 times too high for five of nine films with much La or Zr, and only 0.4 to 0.6 of the four highest measured constants, those of Nb₂O₅, SrTa₂O₆, LaLuO₃ and a bismuth borate.", "electronic_dielectric_constant": 3.78, "static_dielectric_constant": 8.47, "mean_born_charges_e": {"Mg": 2.12, "N": -2.38, "O": -1.98, "Si": 3.24}}, "run_times": ["r²SCAN+rVV10 relaxation, perturbation theory with a field and Allen–Feldman sums in our DFT code (97 atoms): 295 s on 16 vCPUs (AMD EPYC)."]}